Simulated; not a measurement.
{"formula": "NiPtSi2", "space_group": "P2_1/m", "property": "orbital make-up of the electronic states", "method": {"name": "r²SCAN, with Löwdin's projections of the states", "program": "our DFT code", "known_error": "In our tests on 61 crystals, our DFT code and VASP agreed within 0.05 eV on a centre and 1 point on a share nine times in ten, but another choice of orbitals often changes a share by 10 to 60% of itself, and typically moves a centre by 0.1 eV, or by 0.3 for an early metal's d and 0.7 for a metal's p."}, "notes": ["Our DFT code projects the states on free atoms' orbitals, made orthogonal by Löwdin's method, and our own script averages over energy, so counts and shares are approximate.", "A shell's centre is the mean energy of the middle 80% of its filled states, over all its element's atoms, and its marks are the means around their 10% and 90% points. Its count includes its share of the bonds, so a formally empty shell has one too.", "Energies are from the Fermi level, and states are counted down to −12 eV, or −17 for Si 3p. A shell may have gaps between its marks, so its centre is a mean and needn't be a level. Weight in a distant band can pull a mark far out, and the centre too.", "Densities of states are of both spins, and are converged to about 5%, except beside narrow peaks and in dips. Those at the Fermi level are averaged over about 0.1 eV, so beside a steep edge they take in its tail.", "The rest of the states lies in shells that aren't named, such as most elements' outer s, or in no orbital, as between the atoms. Most metals' empty p shells aren't projected on, so their neighbours' counts and shares take in part of that weight.", "These states are calculated without spin–orbit coupling, which would split Pt 5d."], "structure": {"cell": {"a": 5.298, "b": 3.489, "c": 5.858, "beta": 90.32}, "sites": [["Ni", "2e", 0.0045, 0.25, 0.3078], ["Pt", "2e", 0.5011, 0.25, 0.1994], ["Si", "2e", 0.1608, 0.25, 0.918], ["Si", "2e", 0.7023, 0.25, 0.5812]], "relaxed_in": "r²SCAN", "starting_structure": "an ordered model of a disordered alloy, made by putting other elements into a structure from the Materials Project or the Crystallography Open Database and relaxing it with the learned potential PET-OMat"}, "values": {"filled_shells": {"Ni 3d": {"electrons_per_atom": 8.9, "centre_eV": -2.95, "lower_mark_eV": -4.8, "upper_mark_eV": -1.6}, "Pt 5d": {"electrons_per_atom": 8.9, "centre_eV": -5.03, "lower_mark_eV": -7.6, "upper_mark_eV": -2.6}, "Si 3p": {"electrons_per_atom": 2.8, "centre_eV": -4.89, "lower_mark_eV": -9.1, "upper_mark_eV": -1.4}}, "states_at_the_fermi_level_per_eV_per_atom": 0.34, "mean_states_per_eV_per_atom_in_ranges_from_the_fermi_level": {"−1.5 to 0 eV": 0.28, "−0.3 to 0 eV": 0.28, "0 to 0.3 eV": 0.34, "0 to 1.5 eV": 0.29}, "shares_at_the_fermi_level_percent": {"Ni 3d": 37, "Si 3p": 34, "Pt 5d": 12, "the rest": 17}, "states_at_the_fermi_level_per_eV_per_atom_of_its_element": {"Ni 3d": 0.5, "Pt 5d": 0.16, "Si 3p": 0.23}}, "ground_state": {"method": "r²SCAN", "program": "our DFT code", "energy_above_hull_meV_per_atom": 0, "magnetic_order": "none"}, "notes_on_the_results": {"notes": ["Within 1.5 eV of the Fermi level the density of states, per eV and atom and averaged over about 0.1 eV, is highest (0.52) at the lower end of that range. Within 1.5 eV of the Fermi level it is lowest (0.20) at −1.00 eV."]}, "run_times": {"this_property": ["Our DFT code, r²SCAN single point with density of states (8 atoms, 420 k-points, 2,717-point k-mesh for the density of states): 24 s on 16 vCPUs (AMD EPYC)."]}}